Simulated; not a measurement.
{"film": "amorphous InGaZnO₄ (cooled at 3 K/ps)", "defect": "one H in an oxygen vacancy", "series": "Single H atoms in oxygen vacancies in amorphous InGaZnO₄ (cooled at 3 K/ps), from site to site", "method": "Plane-wave PAW DFT in our DFT code, at the one k-point (¼, ¼, ¼) and at the film's own fixed lattice. r²SCAN found the structures, with the middle of a smooth cutoff at 330 eV in the searches and then at 540 eV. HSE06, DD-PBE0 and HISS are single points at those structures, at 510 eV. DD-PBE0 has 1/ε∞ = 0.275 of exact exchange, by the film's calculated ε∞, and HISS is a double range-separated hybrid. An even number of electrons was relaxed without spin, and then tested for a lower magnetic state in r²SCAN, but in the hybrids only at saddles with a narrow gap. \"HSE06, relaxed\" is no single point, but has each structure converged again in HSE06. At each charge DFT relaxed starting structures about the site, and for a full shell that stayed there a learned potential proposed more. The lowest form at the site was taken, which needn't be the lowest in the cell. Where hops were searched, it then settled, step by step, into any lower minimum that it reaches with its electrons kept, either over less than 0.2 eV or, if that minimum is no hop away, by a way no higher than its lowest hop. Values are for the settled form unless they say otherwise. Only forms with the H on metal were searched, and a hydroxyl beside trapped electrons may lie lower. Further electrons count as the defect's if a metal within 4.2 Å of the H has a good share of them, so their trap may be a new bond beside it. Some starts at −1 moved metals or an O by 1 to 3 Å to make room for one, and how fast such a form arises is unknown. The learned potential followed up only the first round of those starts, and only where that gave a new or lower form. A formation energy has the Fermi level at the conduction edge, counts O from ½O₂ and H from ½H₂ at rest, and has Kumagai and Oba's correction for a charge's images. A level (q/q′) is the Fermi level at which those charges tie. Levels are counted from the same method's conduction edge in the perfect cell, with its atoms at rest, so a negative one is in the gap and a positive one in the band. That edge is at Γ, from a 2×2×2 mesh. Electrons that spread over more than a quarter of the atoms are the band's, and give no value. Atoms' shares and charges, lengths and harmonic wavenumbers are r²SCAN's. A free energy adds the ideal gas and three modes for each atom that comes or goes, and no other change in the film's vibrations or edges. To see whether the glass itself had relaxed, each full shell's form was undone, with any missing O put back in the best of up to 25 holes. A form one hop away wasn't, and may include such a gain. It's the end of one of the lowest few hops, and others may end lower. In, Ga and Zn count as bonded to O within 2.65, 2.35 and 2.5 Å, and to H within 2.45, 2.2 and 2.25. A bond to O is broken or made if it passes that by 0.15 Å on both sides. Coordinates are in Å from the O, the vacant site, the H or the middle of two H.", "film's_making": "The film is modelled by 8 cubic, periodic and stoichiometric cells of 168 atoms, with no surface and no hydrogen of their own. A learned potential cooled each from a melt, at 3 K/ps from 1,900 to 700 K, at no pressure. r²SCAN relaxed the cells to zero pressure, though a cube keeps a shear stress of about 1 GPa, and aged them: it put a vacancy (neutral, and +2) or a proton at each O, or a hydride beside each metal atom, relaxed, undid that and relaxed again, and kept any form that was over 0.04 eV lower with no O–O or metal–metal bond. A wider search can still find lower ones. A sputtered or ALD film isn't made so, and its structure may differ.", "known_errors": "At 34 sites r²SCAN's search was repeated with twice the effort and another seed. Of their 60 forms, 49 kept their energy within 0.05 eV. Seven came out lower, by up to 0.4 eV (about 30% of r²SCAN's gap), and four higher, by up to 0.75. Forms in five compositions were relaxed again in cells eight times as large, in r²SCAN at the lower cutoff and with no new search. Some bare vacancies then gave their electrons to the band, and fell by 0.4 to 1.5 eV (30% of r²SCAN's gap or more), so the small cell can hold forms that a film wouldn't. They were all three neutral ones whose filled level lay within 0.3 eV of the conduction edge, three of 13 from there to 0.7, and seven of nine at +1 within 0.6, but none of 13 deeper forms. With electrons kept at the defect, 39 levels moved by 0.05 eV (root mean square; 4% of that gap), and 81 formation energies by 0.06, but 20 others, in which more than five atoms move over 0.5 Å, by 0.18 (15%). At the same structures, 16 r²SCAN levels differed in VASP by 0.04 eV, and 40 formation energies by 0.07 (root mean squares; 3 and 5% of the gap). From each method's conduction edge, 29 levels lay on average 0.57 eV higher in r²SCAN than in the RPA with G₀W₀'s edge, and 0.40 higher in HSE06 (19 and 14% of G₀W₀'s gap). DD-PBE0's and HISS's differed from the RPA's by 2 and 5% of it (root mean squares), though their gaps are 17% wider. Those tests were made before starts that rearrange the film were added at −1. With about twice the starts, that form's energy then stayed within 0.05 eV at 11 of 16 sites, fell at two, by up to 0.7 eV (about half of r²SCAN's gap), and rose at three, by up to 0.5. In cells eight times as large, 20 forms with two electrons trapped beside one H were relaxed again too. Five of the nine whose filled level lay over r²SCAN's conduction edge or within 0.3 eV of it gave them to the band, but none of 11 deeper ones. With their electrons kept, their levels moved by 0.05 eV (root mean square; 3% of r²SCAN's gap). ", "lab_check": "We found no measured thermodynamic level or formation energy of this defect in an amorphous film, so those and their trends with composition are unchecked. In crystalline ZnO, r²SCAN makes H on an O site a shallow donor, as is observed. Five of hydrogen's harmonic wavenumbers in crystalline ZnO and In₂O₃ were 5.3% from measured ones in r²SCAN (root mean square, with the stretches' anharmonicity taken out), which just misses our bar of 5%. This defect's two were 8% low and 5% high. HSE06's gap of amorphous InGaZnO₄ is 21% under measured ones, and DD-PBE0's and HISS's are 8 to 9% over.", "cell": {"atoms": "In24 Ga24 Zn24 O96", "side_Å": 12.88, "film's_density_g/cm³": 5.88}, "site": "cell 5, site 91 (InGaZn), an O that was chosen at random, apart from its cell's others", "that_O_in_the_perfect_film": {"its_metals_(and_how_many_O_each_has)": "Ga at 1.87 Å (4 O), Zn at 2.06 Å (4 O), In at 2.12 Å (5 O)", "Bader_charge_e": -1.29, "electron's_potential_energy_over_the_mean_at_O_eV": -0.02, "atoms_within_3.5_Å_xyz": "O 0.00 0.00 0.00; Ga -1.60 -0.92 0.32; Zn 0.61 0.91 1.74; In -0.07 1.93 -0.89; O -0.63 2.39 1.16; O -0.91 -2.57 0.73; Zn 0.91 -1.91 1.93; Ga 2.10 -1.53 -1.44; O -0.02 -0.41 2.99; O 0.46 -2.07 -2.21; O -2.24 1.82 -1.07; O -2.69 -0.11 1.61; O 2.38 0.19 -2.08; O 1.77 -2.77 -0.04; O -2.98 -1.16 -0.93; Zn -2.73 1.79 0.87; O 2.20 2.54 -0.79"}, "cell's_gap_eV": {"r²SCAN": 1.35, "HSE06": 2.49, "DD-PBE0": 3.43, "HISS": 3.4, "HSE06, relaxed": 2.57}, "calculated_static_permittivity_in_the_correction": 12.8, "charges": [{"charge": "+1", "starting_structures": "28", "hydrogen_is": "H on metal", "hydrogen": [{"nearest_O_Å": 2.723, "its_metals": "Zn at 1.69 Å (3 O), In at 2.00 Å (4 O)", "Bader_charge_e": -0.44}], "from_the_chosen_site_Å": 1.15, "film's_change": {"furthest_move": "O by 1.54 Å", "move_over_0.5_Å": "1 O, 1 Zn and 1 In", "bonds_broken": "1 Ga–O and 2 Zn–O", "bonds_made": "1 In–O, 1 Ga–O and 1 Zn–O"}, "atoms_within_3.5_Å_xyz": "H 0.00 0.00 0.00; Zn -0.34 0.96 1.34; In -0.52 1.28 -1.44; Zn -0.16 -1.82 1.50; O 1.01 0.09 -2.53; O -2.44 0.56 -1.08; Ga 0.99 -1.68 -1.97; O -1.09 -0.35 2.55; O 1.37 1.77 1.76; O 2.81 -0.31 -0.51; O -1.69 2.29 0.80; O 0.69 -2.85 -0.55; O 1.37 2.48 -1.21; Ga -2.92 -0.99 -0.27; O 1.75 -1.87 1.88; O -1.97 -2.49 0.21; Ga 2.90 1.37 -1.22; O -0.72 -2.10 -2.66", "H's_wavenumbers_cm⁻¹": [1368, 960, 654], "formation_energy_eV": {"r²SCAN": 2.88, "HSE06": 2.91, "DD-PBE0": 3.31, "HISS": 3.44, "HSE06, relaxed": 2.94}, "of_which_the_images'_correction_in_r²SCAN_eV": 0.08, "to_add_for_a_free_energy_eV": {"for its O, against 0.2 bar of O₂": {"100 °C": -0.39}, "for its H, against 0.05 bar of H₂": {"100 °C": 0.3}, "note": "Those two gases can't be in equilibrium together. In H₂, water sets a far lower potential for O, which wasn't calculated."}}, {"charge": "0", "starting_structures": "12, of which 3 gave electrons to the conduction band", "hydrogen_is": "H on metal", "hydrogen": [{"nearest_O_Å": 2.665, "its_metals": "Zn at 1.64 Å (3 O), Zn at 1.85 Å (4 O)", "Bader_charge_e": -0.44}], "trapped_electrons": {"of_the_highest_filled_level": "Ga with 3 O has 33% (and gains 0.48 e)"}, "from_the_chosen_site_Å": 1.2, "film's_change": {"furthest_move": "In by 1.29 Å", "move_over_0.5_Å": "1 In, 1 Zn and 1 O", "bonds_broken": "1 Zn–O", "bonds_made": "1 In–O and 1 Zn–O"}, "trapped_electrons'_Kohn–Sham_level_eV": {"r²SCAN": 0.23, "HSE06": -0.1, "DD-PBE0": -0.9, "HISS": -0.54, "HSE06, relaxed": -0.34}, "formation_energy_eV": {"r²SCAN": 4.54, "HSE06": 4.66, "DD-PBE0": 4.72, "HISS": 5.1, "HSE06, relaxed": 4.65}}, {"charge": "−1", "starting_structures": "103, of which 50 gave electrons to the conduction band, 2 trapped their charge elsewhere in the film and 9 went to another place or bonding", "hydrogen_is": "H on metal", "hydrogen": [{"nearest_O_Å": 2.662, "its_metals": "Zn at 1.65 Å (3 O), Zn at 1.77 Å (3 O)", "Bader_charge_e": -0.45}], "trapped_electrons": {"of_the_highest_filled_level": "In with 3 O has 13% (and gains 0.72 e), Ga with 3 O has 11% (and gains 0.50 e)", "closest_of_those_metals": "In–Ga at 2.66 Å, against 3.45 in the perfect film"}, "from_the_chosen_site_Å": 1.42, "film's_change": {"furthest_move": "Zn by 1.18 Å", "move_over_0.5_Å": "2 Zn, 1 O and 1 In", "bonds_broken": "1 In–O and 2 Zn–O", "bonds_made": "3 Zn–O"}, "atoms_within_3.5_Å_xyz": "H 0.00 0.00 0.00; Zn -0.35 1.30 0.96; Zn -0.18 -1.27 1.22; O -1.16 0.14 2.39; Ga 1.02 -1.19 -2.20; O 0.67 -2.47 -0.86; O 1.73 -1.50 1.66; O 2.83 0.06 -0.71; O 1.28 2.19 1.50; Ga -2.87 -0.44 -0.61; O -2.13 -2.08 -0.14; In -1.82 1.70 -1.78; O 1.29 0.55 -2.74; O -1.76 2.59 0.52; O -0.68 -1.62 -2.93; Ga 2.64 1.68 -1.57", "H's_wavenumbers_cm⁻¹": [1461, 1063, 641], "trapped_electrons'_Kohn–Sham_level_eV": {"r²SCAN": -0.77, "HSE06": -1.54, "DD-PBE0": -2.41, "HISS": -2.18}, "formation_energy_eV": {"r²SCAN": 4.4, "HSE06": 4.03, "DD-PBE0": 3.67, "HISS": 4.04}, "of_which_the_images'_correction_in_r²SCAN_eV": 0.13, "to_add_for_a_free_energy_eV": {"for its O, against 0.2 bar of O₂": {"100 °C": -0.39}, "for its H, against 0.05 bar of H₂": {"100 °C": 0.31}, "note": "Those two gases can't be in equilibrium together. In H₂, water sets a far lower potential for O, which wasn't calculated."}}], "level_(+1/−1)_from_the_conduction_edge_eV": {"r²SCAN": 0.76, "HSE06": 0.56, "DD-PBE0": 0.18, "HISS": 0.3}, "stable_charge_at_the_conduction_edge,_before_any_hop": {"r²SCAN": "+1", "HSE06": "+1", "DD-PBE0": "+1", "HISS": "+1"}, "those_methods_agree_on_it": true, "formation_energy_of_this_site's_vacancy_with_no_H,_before_any_settling_elsewhere,_by_charge_eV": {"+2": {"r²SCAN": 3.36, "HSE06": 3.59, "DD-PBE0": 4.42, "HISS": 4.54, "HSE06, relaxed": 3.66}, "0": {"r²SCAN": 3.63, "HSE06": 3.41, "DD-PBE0": 3.46, "HISS": 3.71, "HSE06, relaxed": 3.41}}, "energy_of_filling_it_from_H₂,_for_each_H,_with_electrons_at_the_conduction_edge_eV": {"from charge 0 to +1": {"r²SCAN": -0.75, "HSE06": -0.51, "DD-PBE0": -0.15, "HISS": -0.27, "HSE06, relaxed": -0.47}, "from charge +2 to +1": {"r²SCAN": -0.48, "HSE06": -0.69, "DD-PBE0": -1.11, "HISS": -1.1, "HSE06, relaxed": -0.72}}, "notes": ["At charge 0, in r²SCAN, HSE06, HISS and relaxed HSE06, the highest filled level lies over the conduction edge or within 0.6 eV of it, so in a larger cell the band may take its electrons.", "At charge −1, relaxing in HSE06 led to another structure, with a move of 0.7 Å, so that has no value."], "note_on_the_runs": "A run of rough relaxations has up to four, with the time of all and the steps of the longest.", "run_times": ["rough r²SCAN relaxations of a search, in our DFT code, 30 runs (168 atoms): 42 to 613 s each on 8 vCPUs (AMD EPYC, Intel Xeon).", "relaxations with a learned potential, and not DFT (168 atoms): 13 s on one shared H100.", "rough r²SCAN relaxations of a search, in our DFT code, 41 runs (168 atoms): 134 to 2,499 s each on 4 vCPUs (AMD EPYC, AMD EPYC 9755, Intel Xeon).", "r²SCAN relaxation and single point, in our DFT code, 6 runs (168 atoms): 192 to 454 s each on 8 vCPUs (AMD EPYC, AMD EPYC 9755).", "single points in HSE06, DD-PBE0, HISS, with the search for lower states, in our DFT code, 3 runs (168 atoms): 40 to 86 s each on one H200.", "HSE06 relaxation and single point, in our DFT code, 3 runs (168 atoms): 21 to 27 s each on one H200.", "r²SCAN force constants by finite differences, in our DFT code, 3 runs (168 atoms): 184 to 313 s each on 8 vCPUs (AMD EPYC, AMD EPYC 9755).", "single points in HSE06, DD-PBE0, HISS, with the search for lower states, in our DFT code, 2 runs (168 atoms): 49 to 101 s each on one H100.", "HSE06 relaxation and single point, in our DFT code, 2 runs (168 atoms): 32 to 47 s each on one H100.", "the molecule O₂ in each method, in our DFT code (2 atoms): 256 s on 8 vCPUs (AMD EPYC).", "the molecule H₂ in each method, in our DFT code (2 atoms): 149 s on 8 vCPUs (AMD EPYC).", "single points in r²SCAN, HSE06, DD-PBE0, HISS, with the search for lower states, in our DFT code (168 atoms): 118 s on one H200.", "single points in HSE06, with the search for lower states, in our DFT code (168 atoms): 39 s on one H200."]}